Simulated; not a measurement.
{"formula": "MgMnO3", "space_group": "Pnma", "property": "orbital make-up of the electronic states", "method": {"name": "r²SCAN+U (U = 1.7 eV on Mn), with Löwdin's projections of the states", "program": "our DFT code", "known_error": "In our tests on eleven compounds of Cr to Ni, VASP's U, which acts on other orbitals than our DFT code's, gave the d states 1 to 9 points more of the valence edge, in one made the lowest empty state another band's, and moved the d states' centre up by up to 0.4 eV and the anion's p down by up to 0.6 in the five where those were compared, while another choice of orbitals often changes a share by 10 to 60% of itself."}, "notes": ["Our DFT code projects the states on free atoms' orbitals, made orthogonal by Löwdin's method, and our own script averages over energy, so counts and shares are approximate.", "A shell's centre is the mean energy of the middle 80% of its filled states, over all its element's atoms, and its marks are the means around their 10% and 90% points. Its count includes its share of the bonds, so a formally empty shell has one too.", "What a shell has below the lowest energy that is counted, as in the 2s bands of N, O and F, is left out, so its count can be short.", "Energies are from the valence-band top, and states are counted down to −12 eV. A shell may have gaps between its marks, so its centre is a mean and needn't be a level. Weight in a distant band can pull a mark far out, and the centre too.", "The U lowers the filled states of the shell that it acts on and raises the empty ones, so these figures depend on its size.", "The shares of the highest filled and the lowest empty state are means over any states that are degenerate with them. Those within 0.3 eV can differ, since a flatter band nearby can outweigh that state.", "The rest of the states lies in shells that aren't named, such as most elements' outer s, or in no orbital, as between the atoms. Most metals' empty p shells aren't projected on, so their neighbours' counts and shares take in part of that weight.", "The remaining notes are on the crystal's structure and ground state.", "In our tests on oxides, the gap in r²SCAN with a U missed measured ones by 0.5 eV on average, and was about as often too wide as too narrow.", "r²SCAN+U can choose the wrong magnetic order, or give one to a crystal that really has none."], "caution": "The crystal's structure or ground state is in some doubt; see the notes after the results.", "values": {"filled_shells": {"Mn 3d": {"electrons_per_atom": 4.8, "centre_eV": -3.89, "lower_mark_eV": -5.8, "upper_mark_eV": -1.1}, "O 2p": {"electrons_per_atom": 5.1, "centre_eV": -2.63, "lower_mark_eV": -5.3, "upper_mark_eV": -0.5}}, "shares_within_0.3_eV_of_the_valence_band_top_percent": {"O 2p": 87, "Mn 3d": 12, "the rest": 2}, "shares_within_0.3_eV_of_the_conduction_band_bottom_percent": {"Mn 3d": 63, "O 2p": 29, "the rest": 8}, "shares_of_the_highest_filled_state_percent": {"O 2p": 88, "Mn 3d": 10, "the rest": 1}, "shares_of_the_lowest_empty_state_percent": {"Mn 3d": 66, "O 2p": 26, "the rest": 9}}, "structure": {"cell": {"a": 5.142, "b": 7.192, "c": 4.923}, "sites": [["Mg", "4c", 0.0652, 0.25, 0.4815], ["Mn", "4a", 0, 0, 0], ["O", "4c", 0.4469, 0.25, 0.6253], ["O", "8d", 0.194, 0.5648, 0.6882]], "relaxed_in": "r²SCAN+U (U = 1.7 eV on Mn)", "starting_structure": "a calculated one from the Materials Project"}, "ground_state": {"method": "r²SCAN+U", "program": "our DFT code", "energy_above_hull_meV_per_atom": 71, "magnetic_order": "antiferromagnetic"}, "notes_on_the_results": {"notes": ["The remaining notes are on the crystal's structure and ground state.", "The crystal lies 71 meV per atom above another structure of this formula, one from the Materials Project in space group R-3."]}, "run_times": {"this_property": ["Our DFT code, r²SCAN+U single point with density of states (20 atoms, 100 k-points, 968-point k-mesh for the density of states, spin-polarised): 49 s on 16 vCPUs (AMD EPYC)."]}}